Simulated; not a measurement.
{"formula": "Au14SnGe", "space_group": "Amm2", "property": "Mössbauer parameters", "of": {"nucleus": "119Sn"}, "method": {"name": "r²SCAN", "program": "dft", "known_error": "In our tests its isomer shifts missed 27 measured ones by 0.12 mm/s on average, and its splittings were typically a quarter off, and too large for tin(II)."}, "notes": ["The parameters are for atoms at rest. Velocities are for the γ ray of 23.87 keV. The splitting has the sign of eQVzz, for the excited level's tabulated quadrupole moment Q of −132 mb (Stone, IAEA, INDC(NDS)-0833, 2021).", "The isomer shift is against CaSnO₃ or SnO₂, from the density at the nucleus by a straight line that is fitted to the measured shifts of 27 sites. How well it ranks similar crystals hasn't been tested.", "Spin–orbit coupling is left out, which can move the gradients at and beside Au and Sn. In our tests it moved some heavy elements' by next to nothing, and Bi's in Bi₂Se₃ by over half."], "values": {"sites": {"Sn": {"isomer_shift_mm_per_s": 2.21, "quadrupole_splitting_mm_per_s": 0.09}}}, "structure": {"cell": {"a": 9.589, "b": 5.923, "c": 10.103}, "sites": [["Au", "2a", 0, 0, 0], ["Au", "2a", 0, 0, 0.5003], ["Au", "4c", 0.2479, 0, 0.1676], ["Au", "4c", 0.251, 0, 0.6668], ["Au", "4d", 0, 0.2488, 0.7487], ["Au", "4e", 0.5, 0.2477, 0.2513], ["Au", "8f", 0.2474, 0.2481, 0.4171], ["Sn", "2b", 0.5, 0, 0.9985], ["Ge", "2b", 0.5, 0, 0.5041]], "relaxed_in": "r²SCAN", "starting_structure": "a calculated one from the Alexandria database"}, "ground_state": {"method": "r²SCAN", "program": "dft", "energy_above_hull_meV_per_atom": 65, "magnetic_order": "none"}, "notes_on_the_results": {"notes": ["At Sn, a coarser mesh of k-points changes the quadrupole splitting by 0.03 mm/s.", "At Sn the asymmetry is so near 1 that the quadrupole splitting and Vzz have no sign.", "So its gradient, in 10²¹ V/m², isn't given as a value: Vzz = ±0.93 and η = 0.99.", "By Löwdin's projections, Sn's valence shell holds 1.60 s and 2.81 p electrons, of which the p orbital along the axis of Vzz holds 0.99 electrons, and the two across it 0.91 each on average. These counts move charge from anions to cations, so they compare only between sites with like neighbours, and to about 0.03 electron. In our tests an imbalance of under 0.2 electron followed the gradient poorly. In a few test crystals an s electron was worth about +3.6 mm/s of shift, and a p electron −0.4."]}, "run_times": {"this_property": ["r²SCAN single point with electric field gradients, 2 runs (16 atoms): 40 s (336 k-points) and 49 s (640 k-points) on 16 vCPUs (Intel Xeon).", "r²SCAN single point (16 atoms, 864 k-points): 2.2 min on 16 vCPUs (Intel Xeon).", "Together these used 59 vCPU-minutes."]}}